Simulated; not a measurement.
{"formula": "Zn(NH3)CO3", "space_group": "Pna2_1", "property": "second-order optical susceptibility", "method": {"name": "r²SCAN perturbation theory to third order, for the electrons at low frequency with the ions held, on the structure from r²SCAN+rVV10", "program": "The DFT code, with our own scripts for the figures over directions", "known_error": "In our tests on 17 crystals with gaps over 1.5 eV in r²SCAN, a main entry was typically 15% from the one measured with infrared light and at worst 3 times it, in NaNO₂, and small entries were far rougher."}, "notes": ["The response has local fields but no excitons, and keeps r²SCAN's own gap, which is about 4.4 eV on its k-mesh, though a mesh can miss the band edges.", "d is half of χ⁽²⁾, in Voigt's notation with x, y and z along a, b and c. Symmetry, and Kleinman's at low frequency, gives the entries that aren't listed, and all change sign in the inverted crystal.", "A powder's d is Kurtz and Perry's root mean square over orientations, which ignores phase matching. The largest d is a size, without its sign.", "Miller's ratio is the powder's d over the cube of the mean linear susceptibility.", "The groups that contain hydrogen are held in one orientation here. In a real crystal such groups often turn or are disordered, which can average their share of the effect away.", "r²SCAN can make the gap of an oxide of Zn far too narrow and the electrons' response too large, as in our tests it made ZnO's d₃₃ three times what Zu et al. (arXiv:2304.14532) measured.", "The remaining notes are on the crystal's structure and ground state.", "The gap in r²SCAN+rVV10 is typically 20 to 30% too narrow, by our tests."], "caution": "The crystal's structure or ground state is in some doubt; see the notes after the results.", "structure": {"cell": {"a": 9.197, "b": 7.543, "c": 5.256}, "sites": [["Zn", "4a", 0.1425, 0.1826, 0], ["C", "4a", 0.122, 0.8617, 0.2579], ["O", "4a", -0.0148, 0.8935, 0.2242], ["O", "4a", 0.1606, 0.7189, 0.3733], ["O", "4a", 0.2181, 0.9688, 0.1746], ["N", "4a", 0.0606, 0.3456, 0.2606], ["H", "4a", 0.0447, 0.6303, 0.7114], ["H", "4a", 0.0611, 0.2818, 0.4321], ["H", "4a", 0.1099, 0.4656, 0.2863]], "relaxed_in": "r²SCAN+rVV10", "starting_structure": "a calculated one from the Materials Project"}, "values": {"powder_d_pm_per_V": 0.55, "largest_d_with_pump_and_harmonic_polarised_alike_pm_per_V": 0.86, "light_polarised_for_that_d": "at θ = 51° from z and φ = 90° from x", "d_pm_per_V": {"d32": 0.68, "d31": -0.55, "d33": 0.34}, "refractive_indices_for_light_polarised": {"along a": 1.601, "along b": 1.582, "along c": 1.513}, "miller_ratio_pm_per_V": 0.18}, "ground_state": {"method": "r²SCAN+rVV10", "program": "dft", "energy_above_hull_meV_per_atom": 3, "magnetic_order": "none"}, "notes_on_the_results": {"notes": ["The remaining notes are on the crystal's structure and ground state.", "The crystal's relaxation moved far from the starting structure."]}, "run_times": {"this_property": ["r²SCAN DFPT Raman tensors and χ⁽²⁾ with their ground state (36 atoms, 12 k-points, 45-point k-mesh for the density and further k-points of its own for the field's response): 84 s on 16 vCPUs (Intel Xeon)."]}}